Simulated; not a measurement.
{"formula": "BiSb7Te12", "space_group": "C2/m", "property": "Seebeck coefficient against doping and temperature", "of": {"carriers": "holes"}, "method": {"name": "Boltzmann equation at a constant relaxation time, on HSE06's bands without spin–orbit coupling, as our own script fitted them to its levels and r²SCAN's", "program": "The DFT code and BoltzTraP2 26.3.1", "known_error": "In our tests on five undoped semimetals at 300 K, it had the wrong sign in two, and missed the measured coefficients by 8 to 79 μV/K, while it gave another, Fe₂VAl, a false gap of about 1 eV. In later tests with the DFT code on ScAs and WSi₂, whose bands overlap by over 1 eV, it had the right signs, and missed their small coefficients by up to 7 μV/K. In our tests on 16 doped crystals with gaps under 1 eV in r²SCAN, it missed 66 measured coefficients by 20 μV/K in the median, and nine in ten by under 70. Those tests were with spin–orbit coupling."}, "notes": ["BoltzTraP2 interpolated the bands from 611 k-points that symmetry leaves distinct, and misses further points near the edges by about 7 meV.", "Each mass is that of one parabolic band with as many holes and the same conductivity or Seebeck coefficient. Those are of the holes alone, and count the undoped crystal's own among them.", "The values without an axis are for grains of all orientations side by side. In so low a symmetry the axes are the conductivity's principal ones, which are found anew at each doping and temperature.", "While one sign of carrier conducts, the coefficient depends on how the relaxation time changes with energy, and not on its length. The second set of values has scattering in proportion to the density of states, which in doped crystals missed measurements by more, nearly always falling short, and sometimes had the wrong sign.", "The highest power factor is sought among the dopings of 10¹⁷ to 10²¹ per cm³ that give the coefficient the carriers' own sign, and leave the Fermi level within 0.5 eV of the gap.", "Doping only moves the Fermi level in the static crystal's bands, which is crude at 10²¹ per cm³. Phonon drag and polarons are left out, and whether the crystal can be so doped or so heated isn't calculated.", "The remaining notes are on the crystal's structure and ground state.", "The ground state's band edges weren't searched for again with spin–orbit coupling, so its gap with that may be too wide. The ground state's two gaps alone don't show whether spin–orbit coupling has inverted the bands.", "Without spin–orbit coupling, the gap in r²SCAN+rVV10 of a compound of Pb, Bi or Po can be far wider than the real one, as it is in PbTe and Bi₂Te₃.", "With spin–orbit coupling a gap in r²SCAN+rVV10 is usually too narrow, unless the bands are inverted, so it needn't be nearer the real one than the gap without."], "caution": "Some of these results are doubtful; see the notes after them.", "values": {"net_doping_per_cm3": [1e+18, 1e+19, 1e+20, 1e+21], "seebeck_coefficient_microvolt_per_K": {"300 K": [257, 140, 114, 28], "600 K": [455, 303, 177, 57], "900 K": [59, 357, 227, 84]}, "seebeck_coefficient_with_scattering_by_density_of_states_microvolt_per_K": {"300 K": [173, 33, 2, -8], "600 K": [292, 120, 19, -5], "900 K": [162, 195, 62, 2]}, "seebeck_coefficient_by_axis_microvolt_per_K": {"best conducting": {"300 K": [258, 138, 109, 28], "600 K": [446, 296, 172, 57], "900 K": [25, 346, 222, 84]}, "second": {"300 K": [257, 138, 110, 30], "600 K": [450, 298, 174, 58], "900 K": [51, 352, 225, 84]}, "third": {"300 K": [255, 152, 130, 25], "600 K": [485, 331, 193, 54], "900 K": [158, 386, 239, 85]}}, "conductivity_over_relaxation_time_1e18_per_ohm_m_s": {"300 K": [0.19, 1.6, 13, 68], "600 K": [0.15, 1.3, 11, 64], "900 K": [0.42, 1.1, 9.3, 58]}, "conductivity_over_relaxation_time_by_axis_1e18_per_ohm_m_s": {"best conducting": {"300 K": [0.25, 2.1, 16, 78], "600 K": [0.18, 1.7, 14, 74], "900 K": [0.55, 1.4, 11, 68]}, "second": {"300 K": [0.23, 2.0, 15, 77], "600 K": [0.17, 1.6, 13, 73], "900 K": [0.5, 1.3, 11, 66]}, "third": {"300 K": [0.096, 0.77, 8.2, 49], "600 K": [0.08, 0.76, 7.3, 45], "900 K": [0.23, 0.69, 6.2, 41]}}, "undoped_seebeck_coefficient_microvolt_per_K": {"300 K": -124, "600 K": -104, "900 K": -70}, "undoped_seebeck_coefficient_with_scattering_by_density_of_states_microvolt_per_K": {"300 K": 270, "600 K": 191, "900 K": 104}, "undoped_seebeck_coefficient_by_axis_microvolt_per_K": {"best conducting": {"300 K": -195, "600 K": -146, "900 K": -102}, "second": {"300 K": -82, "600 K": -101, "900 K": -78}, "third": {"300 K": -12, "600 K": 5, "900 K": 30}}, "undoped_conductivity_over_relaxation_time_1e18_per_ohm_m_s": {"300 K": 6.4e-05, "600 K": 0.033, "900 K": 0.42}, "undoped_conductivity_over_relaxation_time_by_axis_1e18_per_ohm_m_s": {"best conducting": {"300 K": 8.9e-05, "600 K": 0.045, "900 K": 0.55}, "second": {"300 K": 7.4e-05, "600 K": 0.039, "900 K": 0.49}, "third": {"300 K": 2.9e-05, "600 K": 0.016, "900 K": 0.22}}, "undoped_carriers_of_each_sign_per_cm3": {"300 K": 150000000000000.0, "600 K": 1e+17, "900 K": 1.8e+18}, "fermi_level_below_the_valence_band_top_eV": {"300 K": [0.0, 0.09, 0.22, 0.43], "600 K": [-0.1, 0.03, 0.18, 0.42], "900 K": [-0.19, -0.07, 0.12, 0.39]}, "conductivity_mass_in_electron_masses": {"300 K": [0.15, 0.18, 0.21, 0.41], "600 K": [0.2, 0.21, 0.25, 0.44], "900 K": [0.27, 0.27, 0.3, 0.48]}, "seebeck_mass_in_electron_masses": {"300 K": [0.15, 0.26, 0.91, 0.93], "600 K": [0.43, 0.52, 0.84, 0.96], "900 K": [0.71, 0.74, 0.87, 0.99]}, "highest_power_factor_over_relaxation_time_1e10_W_per_m_K2_s": {"300 K": 17, "600 K": 38, "900 K": 57}, "doping_at_that_power_factor_per_cm3": {"300 K": 1e+20, "600 K": 2e+20, "900 K": 3e+20}, "seebeck_coefficient_at_that_power_factor_microvolt_per_K": {"300 K": 110, "600 K": 143, "900 K": 158}, "gap_of_these_bands_eV": 0.48}, "structure": {"cell": {"a": 14.898, "b": 17.192, "c": 11.474, "beta": 115.62}, "sites": [["Bi", "4i", 0.1035, 0, 0.8066], ["Sb", "4i", 0.3949, 0, 0.1879], ["Sb", "8j", 0.1004, 0.2498, 0.8055], ["Sb", "8j", 0.146, 0.375, 0.1919], ["Sb", "8j", 0.1477, 0.1257, 0.1908], ["Te", "2a", 0, 0, 0], ["Te", "2b", 0, 0.5, 0], ["Te", "4g", 0, 0.2499, 0], ["Te", "4i", 0.2198, 0, 0.6411], ["Te", "4i", 0.2852, 0, 0.3531], ["Te", "8j", 0.0341, 0.3754, 0.3547], ["Te", "8j", 0.0393, 0.1284, 0.3591], ["Te", "8j", 0.215, 0.2503, 0.6455], ["Te", "8j", 0.2491, 0.3741, -0.0004]], "relaxed_in": "r²SCAN+rVV10", "starting_structure": "an ordered model of a disordered alloy, made by putting other elements into a structure from the Materials Project or the Crystallography Open Database and relaxing it with the learned potential PET-OMat"}, "ground_state": {"method": "r²SCAN+rVV10", "program": "dft", "energy_above_hull_meV_per_atom": 0, "magnetic_order": "none"}, "notes_on_the_results": {"notes": ["The bands are r²SCAN's, corrected by a fit to HSE06's own levels at 45 k-points. Near the edges the fit misses a point that is left out of it by about 15 meV, on average.", "The bands have a gap of 0.48 eV, against a gap of 0.34 eV in r²SCAN. HSE06 was made self-consistent on a thin k-mesh, which can widen a narrow gap by about 0.05 eV.", "Within 0.3 eV of their top, the valence bands have maxima at Γ (one valley), at a point near k = (0.25, 0.53, 0.36) (4 valleys, 0.18 eV lower), at a point near k = (0.5, 0, −0.61) (2 valleys, 0.19 eV lower), at the zone-boundary point k = (0, 1, 0) (one valley, 0.26 eV lower) and further off at other points. Here k is in the reciprocal axes of the conventional cell. Near the conduction band's bottom the fit misses one of HSE06's own levels by 38 meV. Valleys with a barrier of under 15 meV between them count as one.", "These bands leave out spin–orbit coupling, which in so large a cell could need more than the 108 GiB of memory that we gave a run. It would change the coefficient wherever it splits or moves a band's edge. In the DFT code's r²SCAN, the bands have a gap of 0.12 eV with it, and a gap of 0.34 eV without.", "The undoped crystal's own electrons and holes change the coefficient by 10 μV/K or more up to 10¹⁸ per cm³ at 600 K and up to 10¹⁹ at 900 K, and the second set's often at heavier doping and lower temperature too. Those values hang on the gap, and on giving electrons and holes the same relaxation time.", "The undoped values hang on the gap, and the coefficient above all on the assumption that electrons and holes have the same relaxation time. At 300, 600 and 900 K the two sets disagree even in its sign, so the bands alone don't settle it. At 300 K they hold only for a perfect crystal, since a real one's defects can outnumber so few carriers."]}, "run_times": {"this_property": ["r²SCAN single point (40 atoms, 8 k-points): 31 s on 4 vCPUs (Intel Xeon).", "r²SCAN single point (40 atoms, 36 k-points): 30 s on 16 vCPUs (AMD EPYC).", "r²SCAN single point with band energies, 25 runs (40 atoms): from 24 s (18 k-points, bands at 3 k-points) to 95 s (18 k-points, bands at 44 k-points) on 16 vCPUs (AMD EPYC), summing to 27 min.", "Gaussian-process model of a hybrid's correction to the bands, 4 runs: 5 to 8 s each on 4 vCPUs (AMD EPYC), summing to 26 s.", "HSE06 single point with band energies, 7 runs (40 atoms, 4 k-points, bands at 6 k-points, light settings): 66 s to 2.2 min each on 32 vCPUs, summing to 11 min.", "BoltzTraP2, band interpolation and Boltzmann transport (40 atoms, 33 bands, 611 irreducible k-points): 10 s on 4 vCPUs (AMD EPYC).", "BoltzTraP2, band interpolation and search for valleys (40 atoms, 33 bands, 611 irreducible k-points): 6 s on 4 vCPUs (AMD EPYC).", "Together these used 13 vCPU-hours."]}}